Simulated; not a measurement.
{"formula": "MgPdAuZn", "space_group": "Pmmm", "property": "Bader charges", "method": {"name": "r²SCAN, with Bader's analysis of the density", "program": "our DFT code", "known_error": "In our tests on over 100 crystals, our DFT code's and VASP's mean charges of an element differed by 0.01 e in the median, and by about 0.3 e at most, in perchlorates, where our DFT code's match a calculation with all the electrons."}, "notes": ["A Bader charge is not an oxidation state: in a salt it's usually smaller, and in an alloy it also counts how the atoms share the space.", "Our own script averages the atoms' charges, and gives any maximum of the density on a bond between two like atoms of a non-metal or metalloid to those atoms.", "Electrons between the atoms, as in an electride, count as an atom's unless the density has a maximum there.", "The values leave out spin–orbit coupling."], "values": {"mean_charges_e": {"Mg": 1.62, "Pd": -0.83, "Au": -1.13, "Zn": 0.35}, "mean_basin_volumes_Å3": {"Mg": 5.3, "Pd": 20.5, "Au": 23.4, "Zn": 12.9}}, "structure": {"cell": {"a": 3.508, "b": 4.214, "c": 4.204}, "sites": [["Mg", "1a", 0, 0, 0], ["Pd", "1d", 0.5, 0, 0.5], ["Au", "1f", 0.5, 0.5, 0], ["Zn", "1g", 0, 0.5, 0.5]], "relaxed_in": "r²SCAN", "starting_structure": "a calculated one from the Alexandria database"}, "ground_state": {"method": "r²SCAN", "program": "our DFT code", "energy_above_hull_meV_per_atom": 60, "magnetic_order": "none"}, "run_times": {"this_property": ["Our DFT code, r²SCAN single point with Bader charges (4 atoms, 3,146 k-points): 41 s on 4 vCPUs (Intel Xeon)."]}}